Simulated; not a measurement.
{"formula": "Nb3Cr2Ru", "space_group": "P4/mmm", "property": "magnetocrystalline anisotropy and orbital moments", "method": {"name": "r²SCAN with spin–orbit coupling, in the projected form, by second variation, summed by tetrahedra", "program": "dft", "known_error": "On 20 ferromagnetic metals in our tests, given their measured structures and orders, it had the measured easy direction for 16 and the anisotropy constant within a factor of two for 10, but another order can reverse its sign. r²SCAN has no unique form for spins that can tilt. On 60 random magnets with small cells, in the DFT code but with smearing, older PAW data and coarser k-meshes, the spin–orbit part in its multicollinear form, which we trust less, differed from the projected form's by a median of 21%, and had the other sign for 6. In the projected form, second variation came within 10% of self-consistent runs for 56 of the 58 of those that had both."}, "notes": ["The anisotropy is for 0 K, and includes the dipolar energy. We haven't tested the orbital moments against measurements.", "An element's sites are numbered as they come in the structure.", "The remaining notes are on the crystal's structure and ground state.", "r²SCAN puts the magnetic metals Cr, Fe and Co too low in energy beside many of their compounds, so one that has been made can seem unstable, most of all where that element is among its competing phases.", "r²SCAN can give a metal moments that are too large, or that the real one lacks, and can choose the wrong order."], "caution": "Some of these results are doubtful; see the notes after them.", "structure": {"cell": {"a": 3.111, "c": 9.38}, "sites": [["Nb", "1a", 0, 0, 0], ["Nb", "2g", 0, 0, 0.3262], ["Cr", "2h", 0.5, 0.5, 0.1667], ["Ru", "1d", 0.5, 0.5, 0.5]], "relaxed_in": "r²SCAN", "starting_structure": "a guess, made by putting other elements into a known structure and scaling its cell"}, "values": {"anisotropy_constant_MJ_per_m3": 0.092, "anisotropy_energy_meV_per_magnetic_atom": 0.026, "easy_axis": "c", "direction_is_clear_of_the_k_point_error": false, "spin_magnetisation_T": 0.1, "orbital_moments_μB": {"spins along c": {"Nb1": -0.013, "Nb2": -0.005, "Ru": 0.005}, "spins along a": {"Nb1": -0.011, "Nb2": -0.006, "Ru": 0.005}}}, "ground_state": {"method": "r²SCAN", "program": "dft", "energy_above_hull_meV_per_atom": 111, "magnetic_order": "ferromagnetic"}, "notes_on_the_results": {"notes": ["Spin–orbit coupling is added to the collinear state by second variation. In r²SCAN the spin moments within atomic spheres are Nb1 −0.34, Nb2 −0.18, Cr 0.82 μB. The magnetic atoms are taken to be those of Cr.", "The easy axis comes out as c. Spins at right angles to it, along a, cost 0.0262 meV per magnetic atom more, so K = 0.092 MJ/m³, to within about 0.049 from the k-points and how they are summed. K is too near its error, so which direction is easier isn't settled.", "In meV per magnetic atom, the energy along a less that along c is made of +0.0000 from spin–orbit coupling in second variation with smearing, +0.0280 from removing the smearing and −0.0018 from the dipolar fields between the atoms (without a sample's shape). Half the change in each element's spin–orbit energy is Nb −0.0060, Cr −0.0016, Ru +0.0070. That splits what two elements cause together equally between them, and would add up to the first part if second order were exact. The shares leave out what removing the smearing adds, so they are at best a rough guide to which element causes the anisotropy.", "Orbital moments are means over a site's atoms, projected on orthogonalised (Löwdin) atomic orbitals, in second variation, and positive where parallel to the atom's spin.", "The anisotropy field 2|K|/M would be 2.37 T and the hardness 3.47, but no field, magnetic hardness or energy product is given as a value, since K's sign isn't settled.", "The elements' parts nearly cancel, so second variation may be far off a self-consistent result.", "The dipolar part is summed over the spin density of the run without spin–orbit coupling. It leaves out each atom's field on itself, taking an atom to be all the points that lie nearest to it. With touching spheres as the atoms, it would be −0.0016 meV per magnetic atom, in place of −0.0018.", "In its projected form, r²SCAN sees the spin density only along the direction that is being tested, so a tilt of the spins away from that direction has no exchange field.", "By the DFT code's own check, second variation's spin–orbit part may be off even in sign, through terms of higher order in the coupling or too coarse a k-mesh.", "The finest k-mesh has 3,456 points. The directions' energies are summed on it by tetrahedra, which have no smearing but converge more slowly with the k-mesh. The density, the spin and orbital moments and the elements' shares have a Gaussian smearing of 0.1 eV. The PAW data and the cutoff, of 528 eV, are the defaults of the DFT code."]}, "run_times": {"this_property": ["r²SCAN single point (6 atoms, 432 k-points, spin-polarised): 22 s on 4 vCPUs (Intel Xeon).", "NumPy and SciPy, dipolar sum over the spin density: 4 s on 4 vCPUs (Intel Xeon).", "r²SCAN single point with force-theorem magnetic anisotropy, continued from the converged state (6 atoms, 432 k-points, 3,456-point k-mesh for the non-self-consistent bands, spin-polarised): 2.7 min on 4 vCPUs (Intel Xeon).", "Together these used 13 vCPU-minutes."]}}